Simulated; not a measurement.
{"formula": "Fr2NaMoCl6", "space_group": "Fm-3m", "property": "Bader charges", "method": {"name": "r²SCAN+U+rVV10 (U = 2.7 eV on Mo), with Bader's analysis of the density", "program": "our DFT code", "known_error": "In our tests on over 100 crystals, our DFT code's and VASP's mean charges of an element differed by 0.01 e in the median, and by about 0.3 e at most, in perchlorates, where our DFT code's match a calculation with all the electrons."}, "notes": ["A Bader charge is not an oxidation state: in a salt it's usually smaller, and in an alloy it also counts how the atoms share the space.", "Our own script averages the atoms' charges, and gives any maximum of the density on a bond between two like atoms of a non-metal or metalloid to those atoms.", "The values leave out spin–orbit coupling.", "The remaining notes are on the crystal's structure and ground state.", "Nearly all the compounds of Fr from which the hull is built are copies of like elements' compounds, so a missing competing phase is likelier than usual.", "r²SCAN+U+rVV10 can choose the wrong magnetic order, or give one to a crystal that really has none."], "caution": "The crystal's structure or ground state is in some doubt; see the notes after the results.", "values": {"mean_charges_e": {"Fr": 0.88, "Na": 0.89, "Mo": 1.77, "Cl": -0.74}, "mean_basin_volumes_Å3": {"Fr": 39.7, "Na": 8.9, "Mo": 14.0, "Cl": 30.5}}, "structure": {"cell": {"a": 10.448}, "sites": [["Fr", "8c", 0.25, 0.25, 0.25], ["Na", "4a", 0, 0, 0], ["Mo", "4b", 0.5, 0.5, 0.5], ["Cl", "24e", 0.2629, 0, 0]], "relaxed_in": "r²SCAN+U+rVV10 (U = 2.7 eV on Mo)", "starting_structure": "a guess, made by putting other elements into another crystal's structure, with its cell estimated from like compounds, by learned potentials and a fit to DFT's volumes"}, "ground_state": {"method": "r²SCAN+U+rVV10", "program": "our DFT code", "energy_above_hull_meV_per_atom": 0, "magnetic_order": "antiferromagnetic"}, "notes_on_the_results": {"notes": ["The remaining notes are on the crystal's structure and ground state.", "The spins lie 7.4 Å or more apart and hardly couple, so they would be paramagnetic at all but the lowest temperatures.", "The gap in r²SCAN+U+rVV10 may be too narrow, but a U on Mo or W can also open a gap in a crystal that is really a metal."]}, "run_times": {"this_property": ["Our DFT code, r²SCAN+U+rVV10 single point with Bader charges (20 atoms, 64 k-points, spin-polarised): 30 s on 16 vCPUs (Intel Xeon)."]}}